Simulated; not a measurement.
{"formula": "TiCoNiGe", "space_group": "I-4m2", "property": "relaxed structure and formation energy", "method": {"name": "r²SCAN", "program": "dft", "known_error": "On magnetic metals in our tests, it missed measured formation enthalpies by 0.08 eV per atom and volumes by 2% on average. Its competing phases and elements may have used any of our builds. Put on one zero, their energies agreed within 0.13 meV per atom in nine of ten, but about one magnetic run in fifty ended in another state."}, "notes": ["A learned potential took the relaxation's first steps, and DFT finished it. No distortion of lower symmetry was looked for, except any that an order of spins or orbitals brings, so the crystal may be unstable against one.", "The hull is built from a list of measured and predicted phases of these elements, in the same method. Most of those were relaxed by a learned potential and then loosely by DFT, which in a few left the potential's cell as it was.", "In our tests the cohesive energies of 22 transition metals missed by 0.4 eV per atom on average, and a compound carries its elements' errors in proportion.", "The states at the Fermi level are averaged over about 0.1 eV.", "Our list of phases has no other structure of this formula, so none was compared.", "r²SCAN puts the magnetic metals Cr, Fe and Co too low in energy beside many of their compounds, so one that has been made can seem unstable, most of all where that element is among its competing phases. In our tests, the formation energies of CoSb, Co₂P, Zr₂Co, HfCo₂, FeGe, FeSi and Cr₃Si lay about 0.1 to 0.2 eV per atom above measured ones, but those of Pt's alloys with Cr or Fe (CrPt₃, FePt, FePt₃ and Fe₃Pt) lay about as far below.", "r²SCAN can give a metal moments that are too large, or that the real one lacks, and can choose the wrong order."], "structure": {"cell": {"a": 3.901, "c": 6.494}, "sites": [["Ti", "2a", 0, 0, 0], ["Co", "2c", 0, 0.5, 0.25], ["Ni", "2d", 0, 0.5, 0.75], ["Ge", "2b", 0, 0, 0.5]], "relaxed_in": "r²SCAN", "before_relaxation": {"source": "a calculated one from the Alexandria database", "space_group": "I-4m2", "cell": {"a": 3.89, "c": 6.67}, "sites": [["Ti", "2a", 0, 0, 0], ["Co", "2c", 0, 0.5, 0.25], ["Ni", "2d", 0, 0.5, 0.75], ["Ge", "2b", 0, 0, 0.5]]}}, "values": {"formation_energy_eV_per_atom": -0.453, "energy_above_hull_meV_per_atom": 109, "cohesive_energy_eV_per_atom": 4.94, "band_gap_eV": 0.0, "states_at_fermi_level_per_eV_per_atom": 0.37, "unenhanced_sommerfeld_coefficient_mJ_per_K2_per_mol_of_atoms": 0.87, "density_g_per_cm3": 8.0, "volume_Å3_per_atom": 12.35, "magnetic_order": "ferromagnetic", "kind_of_order_is_decided_in_this_method": true, "net_moment_μB_per_formula_unit": 1.25, "dimensions_of_bonding": 3, "is_polar": false, "nearest_neighbours_Å": {"Co–Ge": 2.54, "Ti–Co": 2.54, "Ti–Ni": 2.54}, "neighbours": {"Ti": "4 Co at 2.54 Å, 4 Ni at 2.54 Å and 4 Ge at 2.76 Å [cuboctahedron]", "Co": "4 Ti at 2.54 Å, 4 Ge at 2.54 Å and 4 Ni at 2.76 Å [cuboctahedron]", "Ni": "4 Ti at 2.54 Å, 4 Ge at 2.54 Å and 4 Co at 2.76 Å [cuboctahedron]", "Ge": "4 Co at 2.54 Å, 4 Ni at 2.54 Å and 4 Ti at 2.76 Å [cuboctahedron]"}, "shortest_distances_of_other_pairs_Å": {"Ti–Ti": 3.9, "Co–Co": 3.9, "Ni–Ni": 3.9, "Ge–Ge": 3.9}, "lowest_mixture_of_other_formulas": [{"formula": "TiNiGe", "space_group": "F-43m", "share_of_atoms": 0.75, "formation_energy_eV_per_atom": -0.749, "structure_is_by_analogy": true}, {"formula": "Co", "share_of_atoms": 0.25}], "energy_above_that_mixture_meV_per_atom": 109}, "notes_on_the_results": {"notes": ["The formation energy is relative to ω-Ti (lower in r²SCAN than its usual form), ferromagnetic fcc Co (lower in r²SCAN than its usual form), ferromagnetic fcc Ni and diamond Ge."]}, "run_times": {"relaxation_and_ground_state": ["The learned potential PET-OMat, first guess at the structure, which DFT may not use (4 atoms): 11 s on 4 vCPUs (AMD EPYC).", "r²SCAN single point, 11 runs: from 7 s (4 atoms, 200 k-points, spin-polarised) to 43 s (16 atoms, 243 k-points, spin-polarised, light settings) on 4 vCPUs (Intel Xeon), summing to 4.0 min.", "r²SCAN single point, 5 runs (spin-polarised): from 14 s (8 atoms, 500 k-points, light settings) to 51 s (16 atoms, 486 k-points) on 16 vCPUs, summing to 2.1 min.", "r²SCAN relaxation (4 atoms, 800 k-points, spin-polarised, 6 steps): 24 s on 4 vCPUs (Intel Xeon).", "r²SCAN relaxation, 3 runs (spin-polarised): from 21 s (8 atoms, 384 k-points, 5 steps) to 46 s (16 atoms, 196 k-points, 5 steps) on 16 vCPUs (Intel Xeon), summing to 95 s.", "r²SCAN single point with band energies (4 atoms, 4,500 k-points, bands at 349 k-points, spin-polarised): 19 s on 16 vCPUs (Intel Xeon).", "Together these used 83 vCPU-minutes."]}}